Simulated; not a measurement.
{"formula": "AmAsO4", "space_group": "I4_1/a", "property": "altermagnetism and spin splitting", "method": {"name": "r²SCAN", "program": "dft", "known_error": "Its classing of a given order agreed with a second analysis for all 137 antiferromagnets in our tests, so it is as sure as the calculated order and structure."}, "notes": ["In the calculated order, spins are opposed in all of the Am–Am pairs at 3.85 Å and in none at 5.12 Å. The real crystal's pattern can be another.", "The values leave out spin–orbit coupling.", "The remaining notes are on the crystal's structure and ground state.", "Nearly all the compounds of Am from which the hull is built are copies of like elements' compounds, so a missing competing phase is likelier than usual.", "A partly filled 5f shell has several states in r²SCAN, and a calculation can end in one that is up to 0.1 eV per atom above the lowest, with another gap and another ranking of the magnetic orders. In our tests against measurement, r²SCAN bound trivalent americium too weakly, by about 0.8 eV for each Am atom, and tetravalent by 0.4. So it can make americium divalent where it really isn't.", "The moments on americium are the spins alone, without the orbital moment. In trivalent americium, the usual kind, the orbital moment cancels the spin, so americium may really have no moment.", "r²SCAN puts the filled 5f levels of americium too high and the empty ones too low, so the real gap may be much wider than r²SCAN's, as it was by 1.5 to 2 eV in our tests of three dioxides.", "The ground state's two gaps alone don't show whether spin–orbit coupling has inverted the bands.", "With spin–orbit coupling a gap in r²SCAN is usually too narrow, unless the bands are inverted, so it needn't be nearer the real one than the gap without.", "r²SCAN can choose the wrong magnetic order, or give one to a crystal that really has none."], "values": {"is_altermagnet": false, "largest_spin_moment_within_a_sphere_μB": 5.53}, "structure": {"origin_choice": 2, "cell": {"a": 5.124, "c": 11.502}, "sites": [["Am", "4a", 0, 0.25, 0.125], ["As", "4b", 0, 0.25, 0.625], ["O", "16f", 0.1376, 0.0059, 0.704]], "relaxed_in": "r²SCAN", "starting_structure": "a guess, made by putting other elements into another crystal's structure, with its cell estimated from like compounds, by learned potentials and a fit to DFT's volumes"}, "ground_state": {"method": "r²SCAN", "program": "dft", "energy_above_hull_meV_per_atom": 0, "magnetic_order": "antiferromagnetic"}, "notes_on_the_results": {"notes": ["It isn't an altermagnet, since an inversion takes one spin's atoms to the other's, which makes the two spins' bands the same at every k-point. None of the orders that were searched is one."]}}